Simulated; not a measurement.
{"formula": "NiTi2O5", "space_group": "Cmcm", "property": "dielectric response", "method": {"name": "r²SCAN+U (U = 2.4 eV on Ni and 1.4 eV on Ti) finite displacements for the vibrations and the Born charges, by forces and Berry phases, and HSE06 perturbation theory for the electronic permittivity, at 0 K, in its magnetic order", "program": "dft", "known_error": "In our tests of this method on magnetic insulators in which HSE06 gave a value, most of them with a U, the electronic permittivity was typically 5% from the measured one (12 crystals, whose mean errors reached 10%), and the static one typically 7% (15, many measured at room temperature, whose mean errors reached 21%)."}, "notes": ["Perturbation theory here doesn't take r²SCAN with spin, so the electronic permittivity is HSE06's, on the same structure.", "The indices and the reflectance, at normal incidence, hold well below the gap and above the vibrations, and the polarisability is by Clausius and Mossotti's relation. A single permittivity is a mean over directions, and the single index and the reflectance follow from the mean electronic permittivity. The principal indices are listed lowest first, and the birefringence is their spread.", "Tensors have x along a and y in the plane of a and b, and a Born tensor is that of the atom at its site's listed position, with a row for each direction of the field. An element's sites are numbered in the structure's order.", "The listed frequencies are harmonic, at Γ and transverse, with each degenerate set given once. Stability away from Γ wasn't calculated.", "The remaining notes are on the crystal's structure and ground state.", "In our tests on oxides of divalent Mn or Ni, the gap in r²SCAN with a U was mostly too narrow, by up to 1.8 eV.", "r²SCAN+U can choose the wrong magnetic order, or give one to a crystal that really has none."], "values": {"static_permittivity": 23.0, "electronic_permittivity": 4.81, "ionic_permittivity": 18.2, "refractive_index": 2.19, "principal_refractive_indices": [2.142, 2.19, 2.247], "birefringence": 0.105, "reflectance_below_the_gap": 0.14, "electronic_polarisability_Å3_per_formula_unit": 12.1, "static_permittivity_tensor": [[24.6, 0, 0], [0, 19.4, 0], [0, 0, 25.1]], "electronic_permittivity_tensor": [[4.8, 0, 0], [0, 5.05, 0], [0, 0, 4.59]], "born_charges_e": [{"site": "Ni", "mean": 2.29, "tensor": [[2.01, 0, 0], [0, 2.27, 0], [0, 0, 2.6]]}, {"site": "Ti", "mean": 5.31, "tensor": [[5.72, 0, 0], [0, 5.57, 0.54], [0, 0.91, 4.62]]}, {"site": "O1", "mean": -2.66, "tensor": [[-2.28, 0, 0], [0, -1.79, 0], [0, 0, -3.9]]}, {"site": "O2", "mean": -2.26, "tensor": [[-0.9, 0, 0], [0, -3.66, 0.2], [0, 0.24, -2.21]]}, {"site": "O3", "mean": -2.87, "tensor": [[-4.69, 0, 0], [0, -2.16, -0.27], [0, -0.13, -1.76]]}], "infrared_active_frequencies_cm-1": [113, 184, 212, 231, 251, 266, 287, 316, 326, 336, 375, 433, 459, 520, 555, 638, 723, 753], "permittivity_that_each_adds": [0.04, 0.65, 0.14, 2.8, 2.84, 0.72, 1.4, 2.74, 0.45, 0.1, 4.1, 0.64, 0.62, 0.44, 0.02, 0.09, 0.05, 0.36], "other_optical_frequencies_cm-1": [109, 137, 165, 168, 188, 190, 204, 210, 224, 274, 276, 297, 324, 339, 367, 401, 429, 445, 453, 477, 483, 501, 588, 598, 606, 773, 789], "highest_polar_longitudinal_frequency_cm-1": 889}, "structure": {"cell": {"a": 3.788, "b": 9.613, "c": 9.963}, "sites": [["Ni", "4c", 0, 0.1941, 0.25], ["Ti", "8f", 0, 0.1354, 0.5678], ["O", "4c", 0, 0.7758, 0.25], ["O", "8f", 0, 0.0467, 0.1128], ["O", "8f", 0, 0.3153, 0.0624]], "relaxed_in": "r²SCAN+U (U = 2.4 eV on Ni and 1.4 eV on Ti)", "starting_structure": "a calculated one from the Open Quantum Materials Database"}, "ground_state": {"method": "r²SCAN+U", "program": "dft", "energy_above_hull_meV_per_atom": 34, "magnetic_order": "antiferromagnetic"}, "notes_on_the_results": {"notes": ["Of the 18.2 that the ions add to the mean permittivity, 4.10 comes from the vibration at 375 cm⁻¹ (kinetic energy 82% O), 2.84 from that at 251 cm⁻¹ (61% O and 38% Ti) and 2.80 from that at 231 cm⁻¹ (50% O and 45% Ni). The lowest vibration that adds 0.1 or more is at 184 cm⁻¹ (62% Ni and 31% Ti), and adds 0.65. The polar vibrations' mean frequency, weighted by what each adds and taken over inverse squares, is 289 cm⁻¹.", "The lowest optical vibration's kinetic energy is 70% Ti and 30% O, and the highest one's 92% O.", "The structure's symmetry forbids piezoelectricity.", "For comparison, the crystal was relaxed again and calculated wholly in PBEsol, with a U of 6.2 eV on Ni. Its volume there is 0.9% smaller. That gives a mean electronic permittivity of 5.76 and a static one of 27.8, with the lowest vibration at 101 cm⁻¹. That relaxation, and any run in PBEsol with phonons or Berry phases, count in this record's times, but not in its values."]}, "run_times": {"this_property": ["r²SCAN+U finite-difference Γ-point phonons with their ground state (16 atoms, 80 k-points, spin-polarised): 16 min on 16 vCPUs (AMD EPYC).", "r²SCAN+U single point with Berry-phase polarisation, 19 runs (16 atoms, 192 k-points, spin-polarised): 60 s to 2.6 min each on 16 vCPUs (AMD EPYC), summing to 32 min.", "HSE06 single point (16 atoms, 24 k-points, spin-polarised): 35 s on 16 vCPUs (AMD EPYC).", "HSE06 DFPT permittivity and Born charges with their ground state (16 atoms, 24 k-points, spin-polarised): 16 min on 16 vCPUs (AMD EPYC).", "PBEsol+U single point, 2 runs (16 atoms, spin-polarised): 18 s (48 k-points) and 41 s (240 k-points) on 4 vCPUs (AMD EPYC).", "PBEsol+U relaxation (16 atoms, 48 k-points, spin-polarised, 6 steps): 31 s on 4 vCPUs (AMD EPYC).", "PBEsol+U single point with band energies (16 atoms, 240 k-points, bands at 85 k-points, spin-polarised): 21 s on 16 vCPUs (AMD EPYC).", "PBEsol+U single point with band energies, 2 runs (16 atoms, 240 k-points, spin-polarised): 38 s (bands at 15 k-points) and 42 s (bands at 14 k-points) on 4 vCPUs (AMD EPYC).", "PBEsol+U DFPT Γ-point phonons, permittivity and Born charges with their ground state (16 atoms, 80 k-points, 320-point k-mesh for the field's response in a reduced basis, spin-polarised): 17 min on 16 vCPUs (AMD EPYC).", "Together these used 22 vCPU-hours."]}}